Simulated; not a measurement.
{"formula": "Au2Ga", "space_group": "P2_1/m", "property": "Bader charges", "method": {"name": "r²SCAN, with Bader's analysis of the density", "program": "our DFT code", "known_error": "In our tests on over 100 crystals, our DFT code's and VASP's mean charges of an element differed by 0.01 e in the median, and by about 0.3 e at most, in perchlorates, where our DFT code's match a calculation with all the electrons."}, "notes": ["A Bader charge is not an oxidation state: in a salt it's usually smaller, and in an alloy it also counts how the atoms share the space.", "Our own script averages the atoms' charges, and gives any maximum of the density on a bond between two like atoms of a non-metal or metalloid to those atoms.", "Electrons between the atoms, as in an electride, count as an atom's unless the density has a maximum there.", "The values leave out spin–orbit coupling."], "structure": {"cell": {"a": 5.614, "b": 3.603, "c": 5.635, "beta": 105.03}, "sites": [["Au", "2e", 0.1667, 0.25, 0.4158], ["Au", "2e", 0.1902, 0.25, 0.9203], ["Ga", "2e", 0.5807, 0.25, 0.7599]], "relaxed_in": "r²SCAN", "starting_structure": "a calculated one from the Alexandria database"}, "values": {"mean_charges_e": {"Au": -0.4, "Ga": 0.8}, "mean_basin_volumes_Å3": {"Au": 20.9, "Ga": 13.2}}, "ground_state": {"method": "r²SCAN", "program": "our DFT code", "energy_above_hull_meV_per_atom": 3, "magnetic_order": "none"}, "run_times": {"this_property": ["Our DFT code, r²SCAN single point with Bader charges (6 atoms, 756 k-points): 55 s on 4 vCPUs (Intel Xeon)."]}}